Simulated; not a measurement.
{"formula": "K2Zn3F8", "space_group": "C2/m", "property": "refractive index and optical absorption", "method": {"name": "r²SCAN by independent particles, moved to HSE06's gap, without excitons, local fields, phonons or spin–orbit coupling", "program": "dft", "known_error": "In our tests on 54 crystals with direct gaps over 1.2 eV, it missed the refractive index measured below the gap by 3% on average, while Abbe numbers were about a quarter too high, and absorption near the edge was often only half the measured."}, "notes": ["The onsets rest on HSE06's gap, which is too narrow in such halides, and leave out excitons, which lower a real edge and so take back part of that error. In our tests on five, that gap lay from 1.5 eV under the measured edge of absorption to 0.3 above it.", "The remaining notes are on the crystal's structure and ground state.", "The gap of a halide in r²SCAN is typically 25 to 35% too narrow, by our tests."], "structure": {"cell": {"a": 12.369, "b": 6.318, "c": 5.343, "beta": 109.2}, "sites": [["K", "4i", 0.2749, 0, 0.8311], ["Zn", "2a", 0, 0, 0], ["Zn", "4h", 0, 0.2599, 0.5], ["F", "4i", 0.0911, 0, 0.403], ["F", "4i", 0.3981, 0, 0.5291], ["F", "8j", 0.0919, 0.218, 0.8822]], "relaxed_in": "r²SCAN", "starting_structure": "a calculated one from the Alexandria database"}, "values": {"refractive_index_at_long_wavelengths": 1.42, "electronic_permittivity": 2.01, "refractive_index_at_589_nm": 1.42, "refractive_index_at_589_nm_by_polarisation": {"at 9° from a": 1.42, "nearly perpendicular to the ab plane": 1.43, "along b": 1.43}, "birefringence_at_long_wavelengths": 0.011, "birefringence_at_589_nm": 0.012, "abbe_number": 93, "onset_of_direct_absorption_at_1_per_μm_eV": 7.59, "onset_above_band_gap_eV": 0.9, "onset_of_direct_absorption_at_10_per_μm_eV": 8.54, "direct_absorption_at_589_nm_per_μm": 0, "efficiency_of_an_ideal_solar_cell_0.5_μm_thick_by_direct_absorption_percent": 0.0}, "ground_state": {"method": "r²SCAN", "program": "dft", "energy_above_hull_meV_per_atom": 47, "magnetic_order": "none"}, "notes_on_the_results": {"notes": ["Every transition is moved up by 1.73 eV, which makes the least direct gap 6.90 eV, as in HSE06. The band gap in HSE06 is 6.68 eV, and without phonons nothing is absorbed between the two.", "The transition across r²SCAN's least direct gap, at Γ, is forbidden or nearly so: its Kane energy 2|p|²/m is under 0.01 eV. The first transition at that point whose mean Kane energy is 1 eV or more lies 1.24 eV higher.", "Direct absorption that is under 1 per μm, but can still matter in a thick piece, begins at the least direct gap of 6.90 eV.", "Some polarisation reaches 1 per μm at 7.30 eV, and at 7.89 eV all of them do, a spread of 0.59 eV. The first polarisation lies along b and the last nearly perpendicular to the bc plane, 90° apart.", "Up to 14 eV, the mean ε₂, smoothed by 0.1 eV, has a peak of 1.0 at 10.0 eV."]}, "run_times": {"this_property": ["HSE06 single point with band energies (13 atoms, 30 k-points, bands at 4 k-points): 21 s on 16 vCPUs (Intel Xeon).", "r²SCAN single point with independent-particle optics (13 atoms, 100 k-points, 97 bands, k·p interpolation between the k-points): 60 s on 4 vCPUs (Intel Xeon).", "r²SCAN single point with independent-particle optics (13 atoms, 100 k-points, 1 k-point for the optics, 26 empty bands): 28 s on 4 vCPUs (Intel Xeon).", "Together these used 11 vCPU-minutes."]}}